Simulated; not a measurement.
{"formula": "K4YU3S8", "space_group": "R-3m", "property": "electric field gradients and quadrupole couplings", "method": {"name": "r²SCAN+rVV10", "program": "dft", "known_error": "In our tests on 74 crystals, none a known magnet or with a U, 83 quadrupole couplings lay typically 10% from the measured ones, but small ones can be far off, and in four salts with nearly degenerate d orbitals Fe's Mössbauer splittings were mostly 1.6 to 3 times too large."}, "notes": ["The gradients are for atoms at rest. Vzz is the tensor's principal value of largest size. A coupling is the size of eQVzz/h, for the isotope's tabulated quadrupole moment Q (Stone, IAEA, INDC(NDS)-0833, 2021). A site's number counts its element's sites in the structure's order.", "Spin–orbit coupling is left out, which can move the gradients at and beside U. In our tests it moved some heavy elements' by next to nothing, and Bi's in Bi₂Se₃ by over half.", "The gradients are those of the magnetic state, whose order, uneven filling of the orbitals or slight distortion can give a site a gradient or an asymmetry that the structure's symmetry forbids. Where it makes a site's atoms differ, the largest is given. An NQR line leaves out the hyperfine field of that order, which would split it.", "The remaining notes are on the crystal's structure and ground state.", "A partly filled 5f shell has several states in r²SCAN, and a calculation can end in one that is up to 0.1 eV per atom above the lowest, with another gap and another ranking of the magnetic orders.", "The ground state's moments on uranium are the spins alone, without the orbital moments that spin–orbit coupling brings. The real moments on uranium, and their order, may be quite different, or they may vanish.", "r²SCAN puts the filled 5f levels of uranium too high and the empty ones too low, which can close a gap, and then makes its magnetic order unreliable.", "r²SCAN+rVV10 can give a metal moments that are too large, or that the real one lacks, and can choose the wrong order."], "caution": "Some of these results are doubtful; see the notes after them.", "structure": {"cell": {"a": 8.192, "c": 21.865}, "sites": [["K", "3a", 0, 0, 0], ["K", "9e", 0.5, 0, 0], ["Y", "3b", 0, 0, 0.5], ["U", "9d", 0.5, 0, 0.5], ["S", "6c", 0, 0, 0.2361], ["S", "18h", 0.1643, 0.8357, 0.5694]], "relaxed_in": "r²SCAN+rVV10", "starting_structure": "a calculated one from the Alexandria database"}, "values": {"sites": {"K1": {"Vzz_1e21_V_per_m2": -1.43, "asymmetry": 0.0, "Vzz_axis": "along c", "isotope": "39K", "quadrupole_coupling_size_MHz": 2.09, "highest_NQR_line_MHz": 1.04}, "K2": {"Vzz_1e21_V_per_m2": -1.64, "asymmetry": 0.05, "Vzz_axis": "along c", "isotope": "39K", "quadrupole_coupling_size_MHz": 2.4, "highest_NQR_line_MHz": 1.2}, "Y": {"Vzz_1e21_V_per_m2": 1.59, "asymmetry": 0.0}, "U": {"Vzz_1e21_V_per_m2": null}, "S1": {"Vzz_1e21_V_per_m2": 0.08, "asymmetry": 0.0, "isotope": "33S", "quadrupole_coupling_size_MHz": 0.129, "highest_NQR_line_MHz": 0.064}, "S2": {"Vzz_1e21_V_per_m2": 1.31, "asymmetry": 0.18, "isotope": "33S", "quadrupole_coupling_size_MHz": 2.19, "highest_NQR_line_MHz": 1.1}}}, "ground_state": {"method": "r²SCAN+rVV10", "program": "dft", "energy_above_hull_meV_per_atom": 2, "magnetic_order": "ferromagnetic", "kind_of_order_is_decided_in_this_method": false}, "notes_on_the_results": {"notes": ["In 10²¹ V/m², Vzz comes out as +13.2 (asymmetry 0.28) at U. That isn't given as a value, since the f shell may be partly filled, and this calculation can't be relied on for which of its orbitals are filled.", "At Y, S1 and S2, a coarser mesh of k-points may change the gradient by up to a quarter, or by 0.04 × 10²¹ V/m² where it is small.", "The remaining notes are on the crystal's structure and ground state.", "The magnetic order is undecided, since the lowest states are too close to rank with confidence.", "The ground state's bands, in r²SCAN+rVV10, touch or overlap only slightly, and that functional can close a real gap.", "Spin–orbit coupling takes the ground state's density of states at the Fermi level from 0.08 to 0.13 per eV per atom."]}, "run_times": {"this_property": ["r²SCAN+rVV10 single point with electric field gradients, 2 runs (16 atoms, spin-polarised): 1.8 min (6×6×6 k-mesh) and 2.5 min (448 k-points) on 16 vCPUs (Intel Xeon)."]}}